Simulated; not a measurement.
{"material": "Zr₂Ga on c-BN(001)", "family": "contacts to nitride semiconductors", "design": {"semiconductor": "c-BN", "face": "(001)", "contact": "Zr2Ga"}, "name": "Zr₂Ga on c-BN(001)", "semiconductor": "c-BN", "semiconductor_face": "(001)", "contact": "Zr2Ga", "contact_structure": "relaxed from COD 1524521", "contact_space_group": "I4/mcm", "spin": "none, so any magnetic order is left out", "terminating_element": null, "segregated_element": null, "method": "Periodic cells of alternating semiconductor and contact, each with two interfaces and its own orientation of the contact, which takes the strain. The learned potential PET-MAD chose each cell's endings and arrangement. Our DFT code then relaxed all but the semiconductor's middle in r²SCAN (PAW, 480 eV). A barrier joins r²SCAN's Fermi level to the bulk's HSE06 band edges through the electrostatic potential in that middle, with spin–orbit coupling in the valence edge. It and the interface energy are means of the cell's two interfaces. The interface energy is against the bulk semiconductor and the strained contact, whose strain energy is the learned potential's, at the chemical potentials given, which are in the middle of any range that is left free, and against the pure element for any added atoms. That with no reservoir has each cell at the potentials that favour it least, of those that the two crystals allow. A relaxation has settled once its forces are under 0.12 eV/Å and the next step promises under 0.03 eV, or once they are under 0.35 eV/Å and two steps have gained under 0.03 eV.", "check_against_measurements": {"summary": "This method failed its comparison with measurements on such contacts. Against published electron barriers of 13 contacts on GaN and AlN, it was 1.16 eV off (root mean square), though studies of n-type and p-type layers differ by more than that among themselves. Within one study, the difference between two contacts was 1.00 eV off, which is worse than the 0.42 eV of predicting none. AlGaN₂, BN, most compounds and interface energies are unchecked. That comparison came before the search was made to favour stoichiometric faces, and a rerun of most of its cases was still worse than predicting none. The calculated gaps of GaN and AlN are 3.15 and 5.61 eV, against a measured 3.43 (Liu et al., MRS Proceedings) and 6.02 (Physical Review B 82, 075208, 2010). So these values are this method's, and aren't known to be a real contact's.", "properties": {}}, "notes": ["every interface is clean and at 0 K; the search lets the outer 3 to 4 Å of each crystal mix, which for a reactive metal can take up most or all of the contact, as that may be only 11 Å thick", "the search is short and can miss the lowest arrangement, and the barriers have no image lowering or band bending", "the k-mesh is shifted to leave out the zone's centre, so states at a band's very edge aren't sampled; a negative barrier means that the Fermi level lies in the band, and its size is rough", "VASP supplied the band edges' small steps from the k-mesh to the true extrema, and the spin–orbit shift", "in choosing the cells, any more or less N than a stoichiometric face has was priced at whichever end of the semiconductor's range of chemical potentials favours it least"], "caution": "Some of these results are doubtful; see the notes after them.", "electron_barrier_eV": 3.26, "hole_barrier_eV": 2.52, "hse06_band_gap_eV": 5.78, "interface_energy_J_per_m2": 2.73, "interface_energy_with_no_reservoir_J_per_m2": 3.22, "values_are": "means over the cells", "cells_without_a_result": 0, "barrier_standard_error_eV": 0.16, "barrier_standard_error_is": "from the 0.27 eV by which such a contact's cells usually scatter", "chemical_potentials_against_the_elements_eV": {"B": -1.32, "N": -1.32, "Zr": -0.4, "Ga": -0.81}, "cells": [{"contact_face": "(211)", "contact_strains_percent": [4.9, -6.4], "area_angstrom2": 45.7, "formula": "B72Ga7N74Zr21", "electron_barrier_eV": 3.17, "hole_barrier_eV": 2.61, "interface_energy_J_per_m2": 2.31, "k_mesh": [6, 4, 1], "largest_force_eV_per_angstrom": 0.315, "relaxation_settled": false, "thickest_mixed_layer_angstrom": 0.0, "contact_atoms": 28, "contact_atoms_over_3.6_angstrom_from_the_semiconductors": 16, "structure_from_the_learned_potential": {"lattice_angstrom": [[2.555, 5.11, 0.0], [-7.665, 2.555, 0.0], [1.49, -2.426, 31.734]], "species": ["Zr", "Zr", "Ga", "Zr", "Zr", "Zr", "Zr", "Zr", "N", "N", "N", "N", "N", "N", "B", "B", "B", "B", "B", "B", "B", "N", "N", "N", "N", "N", "N", "N", "B", "B", "B", "B", "B", "B", "B", "N", "N", "N", "N", "N", "N", "N", "B", "B", "B", "B", "B", "B", "B", "N", "N", "N", "N", "N", "N", "N", "B", "B", "B", "B", "B", "B", "B", "N", "N", "N", "N", "N", "N", "N", "B", "B", "B", "B", "B", "B", "B", "N", "N", "N", "N", "N", "N", "N", "B", "B", "B", "B", "B", "B", "B", "N", "N", "N", "N", "N", "N", "N", "B", "B", "B", "B", "B", "B", "B", "N", "N", "N", "N", "N", "N", "N", "B", "B", "B", "B", "B", "B", "B", "N", "N", "N", "N", "N", "N", "N", "B", "B", "B", "B", "B", "B", "B", "N", "N", "N", "N", "N", "N", "N", "B", "B", "B", "B", "B", "B", "B", "N", "N", "N", "N", "B", "N", "B", "Zr", "Zr", "Zr", "Zr", "Ga", "Ga", "Zr", "Zr", "Zr", "Zr", "Ga", "Ga", "Zr", "Zr", "Zr", "Zr", "Ga", "Ga", "Zr", "Zr"], "cartesian_positions_angstrom": [[-4.412, 5.677, -14.186], [-3.773, 2.253, -13.839], [0.573, 2.914, -13.322], [-6.072, 3.053, -11.774], [-3.498, 4.588, -11.601], [-0.745, 5.394, -11.552], [-1.167, 2.352, -11.236], [1.897, 3.934, -11.056], [-3.651, 6.419, -10.44], [-5.103, 3.951, -10.01], [-0.029, 1.078, -9.97], [-2.467, 3.906, -9.945], [0.001, 3.811, -9.922], [-2.552, 1.312, -9.86], [-3.834, 3.878, -9.125], [-6.402, 3.82, -9.128], [-1.265, 3.851, -9.041], [-3.885, 6.405, -9.03], [-1.249, 1.214, -9.01], [1.103, 3.814, -8.881], [-3.54, 1.315, -8.843], [-3.842, 5.138, -8.162], [-3.847, 2.583, -8.15], [-6.385, 2.544, -8.161], [-1.276, 5.146, -8.106], [1.24, 2.527, -8.107], [-1.266, 2.554, -8.094], [1.25, 5.099, -8.056], [-5.124, 2.562, -7.227], [-2.568, 5.136, -7.214], [-5.127, 5.104, -7.227], [-5.106, 7.655, -7.201], [-2.532, 2.576, -7.192], [-0.015, 2.542, -7.181], [0.002, 5.117, -7.143], [-5.113, 3.834, -6.325], [-2.557, 6.402, -6.32], [-2.559, 3.847, -6.322], [-2.56, 1.296, -6.296], [-5.109, 6.374, -6.315], [-0.005, 1.271, -6.299], [-0.011, 3.832, -6.294], [-3.839, 3.829, -5.406], [1.278, 3.832, -5.401], [-3.837, 1.287, -5.395], [-6.389, 3.83, -5.404], [-1.282, 3.842, -5.39], [-3.836, 6.388, -5.402], [-1.281, 1.281, -5.388], [-6.388, 5.109, -4.515], [-1.281, 5.119, -4.506], [-3.831, 5.106, -4.516], [-1.281, 2.562, -4.507], [-3.838, 2.556, -4.505], [1.278, 5.108, -4.505], [-6.386, 2.558, -4.508], [2.557, 5.108, -3.601], [-0.002, 2.555, -3.605], [-5.111, 2.555, -3.602], [-5.109, 5.11, -3.607], [-0.002, 5.112, -3.604], [-2.557, 2.554, -3.606], [-2.556, 5.112, -3.605], [0.0, 1.278, -2.71], [0.0, 3.832, -2.71], [-5.11, 3.832, -2.71], [-5.11, 6.387, -2.71], [-2.555, 1.278, -2.71], [-2.555, 3.832, -2.71], [-2.555, 6.387, -2.71], [-3.832, 6.387, -1.807], [-6.387, 3.832, -1.807], [-1.278, 6.387, -1.807], [-3.832, 3.832, -1.807], [1.278, 3.832, -1.807], [-1.278, 1.278, -1.807], [-1.278, 3.832, -1.807], [-6.387, 2.555, -0.903], [-6.387, 5.11, -0.903], [-3.832, 2.555, -0.903], [-3.832, 5.11, -0.903], [1.278, 5.11, -0.903], [-1.278, 2.555, -0.903], [-1.278, 5.11, -0.903], [-2.555, 5.11, 0.0], [-5.11, 2.555, 0.0], [0.0, 5.11, 0.0], [-2.555, 2.555, 0.0], [-5.11, 5.11, 0.0], [0.0, 0.0, 0.0], [0.0, 2.555, 0.0], [-2.555, 6.387, 0.903], [-5.11, 3.832, 0.903], [-2.555, 1.278, 0.903], [-2.555, 3.832, 0.903], [-5.11, 6.387, 0.903], [0.0, 1.278, 0.903], [0.0, 3.832, 0.903], [-1.278, 3.832, 1.807], [-1.278, 6.387, 1.807], [1.278, 3.832, 1.807], [-1.278, 1.278, 1.807], [-3.832, 3.832, 1.807], [-3.832, 6.387, 1.807], [-6.387, 3.832, 1.807], [-1.278, 5.11, 2.71], [-3.832, 2.555, 2.71], [1.278, 5.11, 2.71], [-1.278, 2.555, 2.71], [-3.832, 5.11, 2.71], [-6.387, 2.555, 2.71], [-6.387, 5.11, 2.71], [0.003, 2.543, 3.599], [-0.001, 5.106, 3.595], [-5.107, 5.114, 3.613], [0.006, -0.006, 3.606], [-2.555, 2.551, 3.591], [-2.558, 5.118, 3.594], [-5.113, 2.568, 3.602], [-2.564, 3.831, 4.497], [-2.568, 6.409, 4.504], [0.001, 3.824, 4.496], [-2.56, 1.272, 4.493], [0.003, 1.26, 4.504], [-5.102, 6.389, 4.521], [-5.11, 3.84, 4.525], [-1.278, 3.811, 5.359], [-3.846, 1.302, 5.367], [-1.276, 1.25, 5.377], [-3.832, 3.832, 5.397], [1.278, 3.832, 5.401], [-3.823, 6.421, 5.416], [-6.398, 3.831, 5.421], [-1.298, 5.148, 6.244], [-1.276, 2.512, 6.249], [1.271, 5.082, 6.319], [-3.808, 5.139, 6.333], [-3.829, 2.582, 6.337], [1.252, 2.555, 6.331], [-6.379, 2.573, 6.387], [-2.513, 4.961, 7.089], [-0.032, 5.102, 7.151], [-5.132, 5.189, 7.177], [-2.516, 2.505, 7.181], [-0.062, 2.539, 7.208], [-5.088, 2.709, 7.227], [-5.121, 7.626, 7.304], [-0.359, 3.862, 7.989], [-2.521, 1.236, 8.043], [-0.051, 1.296, 8.214], [-5.154, 6.291, 8.219], [-1.943, 3.896, 8.304], [-5.055, 2.37, 8.638], [-1.343, 1.198, 9.02], [-4.29, 4.312, 9.208], [-1.36, 5.984, 9.654], [0.642, 3.278, 9.77], [-6.82, 2.452, 9.9], [-2.109, 3.141, 10.414], [-3.195, 5.411, 11.644], [-1.342, 0.899, 11.75], [-5.882, 5.012, 12.22], [-4.034, 2.582, 12.442], [-0.912, 4.18, 12.743], [-6.777, 2.294, 12.94], [-0.067, 1.873, 14.251], [-3.358, 5.146, 14.53], [-2.769, 1.67, 14.873], [1.654, 4.192, 15.042], [-5.472, 3.218, 15.418], [-1.061, 3.983, 15.566], [-2.104, 6.071, 16.988], [-0.134, 1.787, 17.214], [-4.805, 5.82, 17.755]]}, "structure_relaxed_in_r2scan": {"lattice_angstrom": [[2.555, 5.11, 0.0], [-7.665, 2.555, 0.0], [1.287, -2.323, 31.752]], "species": ["Zr", "Zr", "Ga", "Zr", "Zr", "Zr", "Zr", "Zr", "N", "N", "N", "N", "N", "N", "B", "B", "B", "B", "B", "B", "B", "N", "N", "N", "N", "N", "N", "N", "B", "B", "B", "B", "B", "B", "B", "N", "N", "N", "N", "N", "N", "N", "B", "B", "B", "B", "B", "B", "B", "N", "N", "N", "N", "N", "N", "N", "B", "B", "B", "B", "B", "B", "B", "N", "N", "N", "N", "N", "N", "N", "B", "B", "B", "B", "B", "B", "B", "N", "N", "N", "N", "N", "N", "N", "B", "B", "B", "B", "B", "B", "B", "N", "N", "N", "N", "N", "N", "N", "B", "B", "B", "B", "B", "B", "B", "N", "N", "N", "N", "N", "N", "N", "B", "B", "B", "B", "B", "B", "B", "N", "N", "N", "N", "N", "N", "N", "B", "B", "B", "B", "B", "B", "B", "N", "N", "N", "N", "N", "N", "N", "B", "B", "B", "B", "B", "B", "B", "N", "N", "N", "N", "B", "N", "B", "Zr", "Zr", "Zr", "Zr", "Ga", "Ga", "Zr", "Zr", "Zr", "Zr", "Ga", "Ga", "Zr", "Zr", "Zr", "Zr", "Ga", "Ga", "Zr", "Zr"], "cartesian_positions_angstrom": [[-4.324, 5.622, -14.238], [-3.623, 2.268, -13.853], [0.635, 2.822, -13.327], [-5.985, 3.05, -11.758], [-3.439, 4.651, -11.62], [-0.714, 5.351, -11.586], [-1.214, 2.361, -11.205], [1.923, 4.013, -11.053], [-3.613, 6.442, -10.447], [-5.094, 3.952, -10.022], [-0.024, 1.075, -9.972], [-2.456, 3.897, -9.96], [0.051, 3.814, -9.958], [-2.554, 1.286, -9.869], [-3.819, 3.874, -9.138], [-6.391, 3.821, -9.124], [-1.236, 3.864, -9.06], [-3.98, 6.402, -9.046], [-1.243, 1.196, -9.01], [1.209, 3.798, -8.904], [-3.547, 1.308, -8.86], [-3.843, 5.125, -8.169], [-3.841, 2.572, -8.168], [-6.387, 2.549, -8.16], [-1.263, 5.139, -8.12], [1.254, 2.517, -8.105], [-1.253, 2.549, -8.111], [1.267, 5.088, -8.06], [-5.117, 2.548, -7.252], [-2.565, 5.13, -7.25], [-5.117, 5.093, -7.239], [-5.102, 7.661, -7.213], [-2.523, 2.576, -7.217], [-0.003, 2.538, -7.203], [0.018, 5.11, -7.168], [-5.11, 3.823, -6.336], [-2.56, 6.388, -6.337], [-2.561, 3.846, -6.333], [-2.557, 1.29, -6.303], [-5.098, 6.379, -6.32], [0.004, 1.267, -6.301], [-0.004, 3.832, -6.295], [-3.839, 3.827, -5.425], [1.288, 3.828, -5.413], [-3.843, 1.288, -5.419], [-6.381, 3.83, -5.415], [-1.282, 3.836, -5.412], [-3.829, 6.385, -5.418], [-1.273, 1.277, -5.406], [-6.384, 5.11, -4.511], [-1.279, 5.116, -4.518], [-3.831, 5.105, -4.52], [-1.276, 2.556, -4.512], [-3.83, 2.555, -4.511], [1.278, 5.107, -4.51], [-6.387, 2.554, -4.512], [2.555, 5.109, -3.61], [0.002, 2.556, -3.609], [-5.11, 2.556, -3.613], [-5.107, 5.109, -3.613], [-0.001, 5.11, -3.611], [-2.551, 2.556, -3.61], [-2.556, 5.11, -3.614], [0.0, 1.278, -2.71], [0.0, 3.832, -2.71], [-5.11, 3.832, -2.71], [-5.11, 6.387, -2.71], [-2.555, 1.278, -2.71], [-2.555, 3.832, -2.71], [-2.555, 6.387, -2.71], [-3.832, 6.387, -1.807], [-6.387, 3.832, -1.807], [-1.278, 6.387, -1.807], [-3.832, 3.832, -1.807], [1.278, 3.832, -1.807], [-1.278, 1.278, -1.807], [-1.278, 3.832, -1.807], [-6.387, 2.555, -0.903], [-6.387, 5.11, -0.903], [-3.832, 2.555, -0.903], [-3.832, 5.11, -0.903], [1.278, 5.11, -0.903], [-1.278, 2.555, -0.903], [-1.278, 5.11, -0.903], [-2.555, 5.11, 0.0], [-5.11, 2.555, 0.0], [0.0, 5.11, 0.0], [-2.555, 2.555, 0.0], [-5.11, 5.11, 0.0], [0.0, 0.0, 0.0], [0.0, 2.555, 0.0], [-2.555, 6.387, 0.903], [-5.11, 3.832, 0.903], [-2.555, 1.278, 0.903], [-2.555, 3.832, 0.903], [-5.11, 6.387, 0.903], [0.0, 1.278, 0.903], [0.0, 3.832, 0.903], [-1.278, 3.832, 1.807], [-1.278, 6.387, 1.807], [1.278, 3.832, 1.807], [-1.278, 1.278, 1.807], [-3.832, 3.832, 1.807], [-3.832, 6.387, 1.807], [-6.387, 3.832, 1.807], [-1.278, 5.11, 2.71], [-3.832, 2.555, 2.71], [1.278, 5.11, 2.71], [-1.278, 2.555, 2.71], [-3.832, 5.11, 2.71], [-6.387, 2.555, 2.71], [-6.387, 5.11, 2.71], [0.002, 2.549, 3.608], [-0.002, 5.113, 3.609], [-5.108, 5.111, 3.622], [0.002, -0.009, 3.615], [-2.556, 2.547, 3.604], [-2.557, 5.112, 3.609], [-5.114, 2.559, 3.611], [-2.558, 3.825, 4.501], [-2.566, 6.407, 4.513], [0.007, 3.83, 4.501], [-2.56, 1.275, 4.516], [-0.003, 1.261, 4.505], [-5.102, 6.385, 4.534], [-5.121, 3.835, 4.524], [-1.269, 3.81, 5.372], [-3.857, 1.299, 5.404], [-1.276, 1.244, 5.412], [-3.829, 3.826, 5.401], [1.276, 3.821, 5.432], [-3.81, 6.415, 5.449], [-6.418, 3.83, 5.436], [-1.289, 5.134, 6.263], [-1.287, 2.515, 6.264], [1.28, 5.066, 6.343], [-3.794, 5.126, 6.326], [-3.834, 2.588, 6.344], [1.25, 2.544, 6.33], [-6.386, 2.582, 6.393], [-2.513, 4.92, 7.115], [-0.027, 5.103, 7.195], [-5.12, 5.091, 7.181], [-2.531, 2.525, 7.205], [-0.063, 2.535, 7.219], [-5.099, 2.828, 7.265], [-5.116, 7.609, 7.316], [-0.355, 3.856, 8.027], [-2.517, 1.255, 8.064], [-0.048, 1.273, 8.231], [-5.138, 6.239, 8.225], [-1.929, 3.919, 8.346], [-5.064, 2.374, 8.655], [-1.328, 1.195, 9.053], [-4.322, 4.332, 9.265], [-1.349, 6.059, 9.662], [0.619, 3.25, 9.798], [-6.837, 2.413, 9.905], [-2.111, 3.194, 10.422], [-3.199, 5.395, 11.662], [-1.329, 0.947, 11.754], [-5.904, 4.957, 12.193], [-4.045, 2.58, 12.444], [-0.884, 4.23, 12.755], [-6.843, 2.257, 12.948], [-0.131, 1.926, 14.272], [-3.455, 5.151, 14.521], [-2.85, 1.728, 14.902], [1.601, 4.217, 15.062], [-5.581, 3.177, 15.398], [-1.127, 4.052, 15.567], [-2.234, 6.089, 16.972], [-0.167, 1.936, 17.211], [-4.947, 5.858, 17.815]]}}, {"contact_face": "(310)", "contact_strains_percent": [-3.6, -5.9], "area_angstrom2": 52.2, "formula": "B72Ga12N73Zr24", "electron_barrier_eV": 3.22, "hole_barrier_eV": 2.56, "interface_energy_J_per_m2": 3.11, "rough_electron_barriers_at_the_semiconductors_upper_and_lower_faces_from_the_field_in_its_middle_eV": [3.31, 3.13], "k_mesh": [6, 4, 1], "largest_force_eV_per_angstrom": 0.295, "relaxation_settled": true, "thickest_mixed_layer_angstrom": 2.0, "contact_atoms": 36, "contact_atoms_over_3.6_angstrom_from_the_semiconductors": 19, "structure_from_the_learned_potential": {"lattice_angstrom": [[-5.11, 0.0, 0.0], [-2.555, -10.22, 0.0], [0.846, 1.911, 30.208]], "species": ["Zr", "Zr", "Ga", "Ga", "Zr", "Zr", "Zr", "Zr", "Ga", "Zr", "Ga", "Zr", "N", "N", "N", "N", "N", "B", "B", "B", "B", "B", "B", "B", "B", "N", "N", "N", "N", "N", "N", "N", "N", "B", "B", "B", "B", "B", "B", "B", "B", "N", "N", "N", "N", "N", "N", "N", "N", "B", "B", "B", "B", "B", "B", "B", "B", "N", "N", "N", "N", "N", "N", "N", "N", "B", "B", "B", "B", "B", "B", "B", "B", "N", "N", "N", "N", "N", "N", "N", "N", "B", "B", "B", "B", "B", "B", "B", "B", "N", "N", "N", "N", "N", "N", "N", "N", "B", "B", "B", "B", "B", "B", "B", "B", "N", "N", "N", "N", "N", "N", "N", "N", "B", "B", "B", "B", "B", "B", "B", "B", "N", "N", "N", "N", "N", "N", "N", "N", "B", "B", "B", "B", "B", "B", "B", "B", "N", "N", "N", "N", "N", "N", "N", "N", "B", "B", "B", "B", "B", "B", "B", "N", "N", "N", "Zr", "B", "Zr", "Ga", "Zr", "Ga", "Zr", "N", "Zr", "Zr", "Ga", "Ga", "Zr", "Zr", "Zr", "Zr", "Ga", "Ga", "Zr", "Zr", "Zr", "Zr", "Ga", "Ga", "Zr", "Zr"], "cartesian_positions_angstrom": [[-2.683, -2.199, -12.13], [-5.227, -9.027, -12.12], [-3.975, -4.696, -11.777], [-1.419, -4.689, -11.773], [-2.683, -7.179, -11.475], [-0.128, -0.224, -11.501], [-5.234, -2.782, -10.077], [-5.308, -6.093, -9.65], [-6.48, -8.616, -9.449], [-2.637, -1.055, -9.386], [-3.883, -8.421, -9.222], [-2.772, -4.29, -9.27], [-1.366, -2.582, -8.239], [-3.848, -2.596, -8.223], [-3.882, -10.061, -8.112], [-6.405, -10.066, -8.087], [-6.424, -5.315, -8.058], [-5.15, -2.549, -7.361], [-2.588, -10.189, -7.309], [-2.578, -2.56, -7.297], [-5.134, -10.125, -7.216], [-5.177, -5.14, -7.225], [-2.38, -5.19, -7.067], [-4.7, -7.645, -7.033], [-2.978, -7.68, -6.949], [-5.135, -1.275, -6.393], [-5.11, -3.835, -6.381], [-2.575, -1.269, -6.352], [-2.558, -3.856, -6.331], [-2.564, -8.937, -6.278], [-5.088, -6.373, -6.283], [-5.115, -8.91, -6.272], [-2.555, -6.419, -6.25], [-1.289, -1.274, -5.458], [-3.852, -1.275, -5.456], [-3.84, -3.826, -5.441], [-1.264, -3.822, -5.424], [-6.398, -8.925, -5.4], [-6.368, -6.412, -5.371], [-3.844, -8.958, -5.349], [-3.84, -6.361, -5.336], [-3.844, -2.554, -4.537], [-1.277, -2.552, -4.534], [-6.387, -5.103, -4.52], [-6.397, -10.222, -4.525], [-1.282, -0.015, -4.513], [-6.386, -7.665, -4.483], [-3.838, -5.086, -4.502], [-3.836, -7.66, -4.474], [-5.115, -10.23, -3.617], [-5.113, -7.671, -3.578], [-5.115, -5.098, -3.6], [-2.56, -10.227, -3.616], [-2.554, -7.665, -3.582], [-2.556, -5.099, -3.604], [-2.563, -2.552, -3.626], [-5.109, -2.553, -3.619], [-5.11, -8.942, -2.71], [-5.11, -6.387, -2.71], [-5.11, -3.832, -2.71], [-2.555, -8.942, -2.71], [-2.555, -6.387, -2.71], [-2.555, -3.832, -2.71], [-2.555, -1.278, -2.71], [-5.11, -1.278, -2.71], [-1.278, -1.278, -1.807], [-3.832, -8.942, -1.807], [-3.832, -6.387, -1.807], [-3.832, -1.278, -1.807], [-6.387, -8.942, -1.807], [-6.387, -6.387, -1.807], [-1.278, -3.832, -1.807], [-3.832, -3.832, -1.807], [-1.278, 0.0, -0.903], [-3.832, -7.665, -0.903], [-3.832, -5.11, -0.903], [-3.832, 0.0, -0.903], [-6.387, -7.665, -0.903], [-6.387, -5.11, -0.903], [-1.278, -2.555, -0.903], [-3.832, -2.555, -0.903], [-5.11, -2.555, 0.0], [0.0, 0.0, 0.0], [-2.555, -7.665, 0.0], [-2.555, -2.555, 0.0], [-2.555, 0.0, 0.0], [-5.11, -7.665, 0.0], [-5.11, -5.11, 0.0], [-2.555, -5.11, 0.0], [-5.11, -1.278, 0.903], [-2.555, -8.942, 0.903], [-2.555, -6.387, 0.903], [-2.555, -1.278, 0.903], [-5.11, -8.942, 0.903], [-5.11, -6.387, 0.903], [-5.11, -3.832, 0.903], [-2.555, -3.832, 0.903], [-3.832, -3.832, 1.807], [-3.832, -1.278, 1.807], [-6.387, -8.942, 1.807], [-1.278, -3.832, 1.807], [-1.278, -1.278, 1.807], [-3.832, -8.942, 1.807], [-3.832, -6.387, 1.807], [-6.387, -6.387, 1.807], [-3.832, -2.555, 2.71], [-3.832, 0.0, 2.71], [-6.387, -7.665, 2.71], [-1.278, -2.555, 2.71], [-1.278, 0.0, 2.71], [-3.832, -7.665, 2.71], [-3.832, -5.11, 2.71], [-6.387, -5.11, 2.71], [-2.554, -5.111, 3.633], [-2.552, -2.56, 3.593], [-2.556, -0.005, 3.586], [-5.106, -5.109, 3.639], [-5.109, -2.569, 3.59], [-0.004, -0.001, 3.585], [-2.553, -7.653, 3.617], [-5.11, -7.65, 3.618], [-5.112, -1.294, 4.446], [-2.553, -1.286, 4.46], [-5.118, -8.933, 4.486], [-2.56, -8.928, 4.491], [-2.542, -3.834, 4.535], [-5.091, -3.826, 4.537], [-5.105, -6.396, 4.58], [-2.554, -6.387, 4.585], [-1.264, -1.285, 5.323], [-3.849, -1.283, 5.314], [-3.847, -8.969, 5.352], [-6.392, -8.971, 5.354], [-1.265, -3.815, 5.431], [-3.801, -3.814, 5.445], [-6.384, -6.375, 5.507], [-3.823, -6.369, 5.517], [-1.264, -0.02, 6.187], [-3.838, -0.034, 6.188], [-3.837, -2.486, 6.297], [-1.278, -2.501, 6.299], [-6.304, -5.097, 6.389], [-3.82, -5.092, 6.419], [-6.4, -7.722, 6.415], [-3.85, -7.737, 6.421], [-2.551, -0.235, 7.017], [-5.067, -4.798, 7.1], [-2.548, -10.138, 7.112], [-2.566, -2.137, 7.172], [-5.136, -8.019, 7.192], [-5.113, -2.426, 7.211], [-2.568, -8.14, 7.233], [-5.214, -9.283, 8.021], [-5.11, -3.725, 8.084], [-5.154, -1.084, 8.125], [-2.43, -4.517, 8.248], [-4.583, -8.768, 9.249], [-1.975, -0.958, 9.273], [-3.155, -7.001, 9.359], [-7.049, -9.407, 9.507], [-5.705, -6.766, 9.597], [-4.521, -2.554, 9.81], [-3.018, -3.974, 10.24], [-4.288, -5.224, 11.436], [-4.443, -8.521, 11.524], [-0.586, -0.789, 11.714], [-3.175, -0.801, 11.748], [-1.816, -3.319, 11.797], [-1.84, -6.769, 12.214], [-6.974, -9.226, 13.56], [-4.421, -2.377, 13.715], [-3.089, -4.826, 13.955], [-5.674, -4.846, 13.944], [-4.399, -7.314, 14.224], [-1.86, -0.515, 14.349], [-1.844, -3.045, 15.812], [-1.834, -6.427, 15.97], [-5.673, -8.901, 16.167], [-3.118, -8.901, 16.164], [-4.402, -1.177, 16.429], [-4.399, -4.586, 16.61]]}, "structure_relaxed_in_r2scan": {"lattice_angstrom": [[-5.11, 0.0, 0.0], [-2.555, -10.22, 0.0], [0.805, 1.786, 30.115]], "species": ["Zr", "Zr", "Ga", "Ga", "Zr", "Zr", "Zr", "Zr", "Ga", "Zr", "Ga", "Zr", "N", "N", "N", "N", "N", "B", "B", "B", "B", "B", "B", "B", "B", "N", "N", "N", "N", "N", "N", "N", "N", "B", "B", "B", "B", "B", "B", "B", "B", "N", "N", "N", "N", "N", "N", "N", "N", "B", "B", "B", "B", "B", "B", "B", "B", "N", "N", "N", "N", "N", "N", "N", "N", "B", "B", "B", "B", "B", "B", "B", "B", "N", "N", "N", "N", "N", "N", "N", "N", "B", "B", "B", "B", "B", "B", "B", "B", "N", "N", "N", "N", "N", "N", "N", "N", "B", "B", "B", "B", "B", "B", "B", "B", "N", "N", "N", "N", "N", "N", "N", "N", "B", "B", "B", "B", "B", "B", "B", "B", "N", "N", "N", "N", "N", "N", "N", "N", "B", "B", "B", "B", "B", "B", "B", "B", "N", "N", "N", "N", "N", "N", "N", "N", "B", "B", "B", "B", "B", "B", "B", "N", "N", "N", "Zr", "B", "Zr", "Ga", "Zr", "Ga", "Zr", "N", "Zr", "Zr", "Ga", "Ga", "Zr", "Zr", "Zr", "Zr", "Ga", "Ga", "Zr", "Zr", "Zr", "Zr", "Ga", "Ga", "Zr", "Zr"], "cartesian_positions_angstrom": [[-2.645, -2.118, -12.132], [-5.182, -8.94, -12.077], [-3.912, -4.638, -11.828], [-1.353, -4.624, -11.824], [-2.608, -7.109, -11.446], [-0.061, -0.151, -11.495], [-5.168, -2.757, -10.056], [-5.246, -6.024, -9.703], [-6.435, -8.46, -9.216], [-2.597, -1.036, -9.316], [-3.818, -8.331, -9.116], [-2.666, -4.25, -9.347], [-1.337, -2.571, -8.229], [-3.827, -2.606, -8.217], [-3.848, -10.062, -8.115], [-6.397, -10.067, -8.087], [-6.376, -5.275, -8.085], [-5.129, -2.557, -7.347], [-2.572, -10.187, -7.285], [-2.565, -2.58, -7.279], [-5.114, -10.114, -7.197], [-5.193, -5.125, -7.182], [-2.441, -5.183, -7.14], [-4.745, -7.639, -7.108], [-2.944, -7.685, -7.023], [-5.125, -1.278, -6.385], [-5.11, -3.836, -6.368], [-2.565, -1.262, -6.348], [-2.552, -3.859, -6.325], [-2.564, -8.928, -6.28], [-5.08, -6.374, -6.3], [-5.098, -8.896, -6.277], [-2.558, -6.419, -6.3], [-1.28, -1.282, -5.459], [-3.845, -1.275, -5.464], [-3.84, -3.834, -5.441], [-1.27, -3.832, -5.427], [-6.391, -8.92, -5.415], [-6.377, -6.412, -5.4], [-3.832, -8.962, -5.362], [-3.834, -6.374, -5.367], [-3.83, -2.554, -4.54], [-1.268, -2.558, -4.532], [-6.376, -5.113, -4.517], [-6.388, -10.22, -4.53], [-1.278, -0.017, -4.505], [-6.383, -7.663, -4.5], [-3.828, -5.104, -4.508], [-3.83, -7.664, -4.482], [-5.115, -10.229, -3.616], [-5.108, -7.667, -3.595], [-5.103, -5.104, -3.606], [-2.547, -10.227, -3.617], [-2.55, -7.664, -3.596], [-2.551, -5.105, -3.61], [-2.551, -2.552, -3.627], [-5.102, -2.553, -3.624], [-5.11, -8.942, -2.71], [-5.11, -6.387, -2.71], [-5.11, -3.832, -2.71], [-2.555, -8.942, -2.71], [-2.555, -6.387, -2.71], [-2.555, -3.832, -2.71], [-2.555, -1.278, -2.71], [-5.11, -1.278, -2.71], [-1.278, -1.278, -1.807], [-3.832, -8.942, -1.807], [-3.832, -6.387, -1.807], [-3.832, -1.278, -1.807], [-6.387, -8.942, -1.807], [-6.387, -6.387, -1.807], [-1.278, -3.832, -1.807], [-3.832, -3.832, -1.807], [-1.278, 0.0, -0.903], [-3.832, -7.665, -0.903], [-3.832, -5.11, -0.903], [-3.832, 0.0, -0.903], [-6.387, -7.665, -0.903], [-6.387, -5.11, -0.903], [-1.278, -2.555, -0.903], [-3.832, -2.555, -0.903], [-5.11, -2.555, 0.0], [0.0, 0.0, 0.0], [-2.555, -7.665, 0.0], [-2.555, -2.555, 0.0], [-2.555, 0.0, 0.0], [-5.11, -7.665, 0.0], [-5.11, -5.11, 0.0], [-2.555, -5.11, 0.0], [-5.11, -1.278, 0.903], [-2.555, -8.942, 0.903], [-2.555, -6.387, 0.903], [-2.555, -1.278, 0.903], [-5.11, -8.942, 0.903], [-5.11, -6.387, 0.903], [-5.11, -3.832, 0.903], [-2.555, -3.832, 0.903], [-3.832, -3.832, 1.807], [-3.832, -1.278, 1.807], [-6.387, -8.942, 1.807], [-1.278, -3.832, 1.807], [-1.278, -1.278, 1.807], [-3.832, -8.942, 1.807], [-3.832, -6.387, 1.807], [-6.387, -6.387, 1.807], [-3.832, -2.555, 2.71], [-3.832, 0.0, 2.71], [-6.387, -7.665, 2.71], [-1.278, -2.555, 2.71], [-1.278, 0.0, 2.71], [-3.832, -7.665, 2.71], [-3.832, -5.11, 2.71], [-6.387, -5.11, 2.71], [-2.554, -5.11, 3.64], [-2.554, -2.559, 3.601], [-2.558, 0.006, 3.591], [-5.107, -5.121, 3.64], [-5.109, -2.568, 3.595], [-0.003, -0.001, 3.591], [-2.556, -7.653, 3.624], [-5.109, -7.653, 3.619], [-5.12, -1.292, 4.451], [-2.556, -1.278, 4.463], [-5.119, -8.929, 4.494], [-2.57, -8.93, 4.498], [-2.557, -3.828, 4.539], [-5.107, -3.828, 4.525], [-5.106, -6.406, 4.574], [-2.558, -6.389, 4.578], [-1.267, -1.279, 5.34], [-3.859, -1.286, 5.323], [-3.856, -8.958, 5.382], [-6.396, -8.959, 5.374], [-1.285, -3.815, 5.442], [-3.816, -3.819, 5.456], [-6.39, -6.366, 5.508], [-3.822, -6.381, 5.53], [-1.279, -0.017, 6.212], [-3.858, -0.038, 6.188], [-3.844, -2.487, 6.298], [-1.283, -2.492, 6.304], [-6.315, -5.09, 6.371], [-3.818, -5.096, 6.423], [-6.42, -7.719, 6.401], [-3.86, -7.745, 6.422], [-2.577, -0.197, 7.01], [-5.075, -4.831, 7.1], [-2.561, -10.186, 7.106], [-2.579, -2.183, 7.173], [-5.164, -7.93, 7.252], [-5.122, -2.456, 7.215], [-2.582, -8.046, 7.263], [-5.218, -9.293, 8.036], [-5.145, -3.743, 8.081], [-5.153, -1.109, 8.127], [-2.375, -4.53, 8.248], [-4.596, -8.719, 9.226], [-1.999, -0.937, 9.238], [-3.079, -6.979, 9.32], [-7.077, -9.395, 9.439], [-5.597, -6.687, 9.4], [-4.486, -2.523, 9.777], [-2.928, -3.881, 10.232], [-4.257, -5.17, 11.361], [-4.39, -8.473, 11.479], [-0.572, -0.756, 11.672], [-3.168, -0.738, 11.702], [-1.79, -3.256, 11.818], [-1.798, -6.669, 12.069], [-6.957, -9.191, 13.553], [-4.393, -2.347, 13.68], [-3.075, -4.833, 13.887], [-5.646, -4.842, 13.87], [-4.381, -7.307, 14.13], [-1.842, -0.483, 14.295], [-1.818, -3.057, 15.71], [-1.806, -6.44, 15.89], [-5.656, -8.894, 16.105], [-3.103, -8.895, 16.107], [-4.387, -1.19, 16.358], [-4.363, -4.638, 16.515]]}}, {"contact_face": "(101)", "contact_strains_percent": [-3.5, -6.5], "area_angstrom2": 52.2, "formula": "B72Ga14N73Zr30", "electron_barrier_eV": 3.39, "hole_barrier_eV": 2.39, "interface_energy_J_per_m2": 2.77, "rough_electron_barriers_at_the_semiconductors_upper_and_lower_faces_from_the_field_in_its_middle_eV": [3.27, 3.51], "k_mesh": [6, 4, 1], "largest_force_eV_per_angstrom": 0.223, "relaxation_settled": true, "thickest_mixed_layer_angstrom": 0.2, "contact_atoms": 44, "contact_atoms_over_3.6_angstrom_from_the_semiconductors": 31, "structure_from_the_learned_potential": {"lattice_angstrom": [[-5.11, 0.0, 0.0], [-2.555, -10.22, 0.0], [-1.098, 0.122, 33.345]], "species": ["Zr", "Zr", "Ga", "Zr", "Zr", "Ga", "Ga", "Zr", "Zr", "Zr", "Zr", "Ga", "N", "N", "Zr", "N", "N", "B", "B", "B", "B", "B", "B", "B", "N", "N", "N", "N", "N", "N", "N", "N", "B", "B", "B", "B", "B", "B", "B", "B", "N", "N", "N", "N", "N", "N", "N", "N", "B", "B", "B", "B", "B", "B", "B", "B", "N", "N", "N", "N", "N", "N", "N", "N", "B", "B", "B", "B", "B", "B", "B", "B", "N", "N", "N", "N", "N", "N", "N", "N", "B", "B", "B", "B", "B", "B", "B", "B", "N", "N", "N", "N", "N", "N", "N", "N", "B", "B", "B", "B", "B", "B", "B", "B", "N", "N", "N", "N", "N", "N", "N", "N", "B", "B", "B", "B", "B", "B", "B", "B", "N", "N", "N", "N", "N", "N", "N", "N", "B", "B", "B", "B", "B", "B", "B", "B", "N", "N", "N", "N", "N", "N", "N", "N", "B", "B", "B", "B", "B", "B", "B", "B", "N", "N", "N", "N", "B", "N", "Zr", "Zr", "Zr", "Zr", "Zr", "Ga", "Ga", "Zr", "Ga", "Zr", "Ga", "Zr", "Zr", "Zr", "Zr", "Ga", "Ga", "Zr", "Zr", "Zr", "Zr", "Ga", "Ga", "Zr", "Zr", "Zr", "Zr", "Ga", "Ga", "Zr", "Zr"], "cartesian_positions_angstrom": [[-1.255, -0.122, -12.293], [-2.35, -5.293, -12.285], [-4.909, -4.486, -12.21], [-4.911, -7.183, -11.901], [-3.665, -2.104, -11.793], [-6.435, -9.568, -11.667], [-1.292, -3.01, -10.888], [-2.597, -7.604, -10.011], [-3.984, -4.606, -9.507], [-5.074, -1.189, -9.403], [-5.104, -9.212, -9.305], [-1.389, -5.289, -9.004], [-6.401, -7.676, -8.22], [-3.853, -7.669, -8.221], [-2.472, -2.375, -8.042], [-1.292, -0.247, -8.023], [-3.769, -0.248, -8.019], [-5.117, -7.6, -7.339], [-2.572, -7.685, -7.34], [-4.82, -5.073, -7.183], [-5.069, -2.565, -7.166], [-2.915, -5.053, -7.176], [-5.094, -0.08, -7.157], [-2.546, -0.062, -7.087], [-2.582, -6.387, -6.393], [-5.12, -6.363, -6.369], [-2.556, -8.959, -6.349], [-5.112, -3.818, -6.328], [-5.105, -8.925, -6.327], [-2.578, -3.849, -6.323], [-5.09, -1.33, -6.235], [-2.542, -1.236, -6.176], [-6.405, -6.364, -5.465], [-1.304, -3.848, -5.435], [-3.841, -6.396, -5.435], [-3.827, -8.941, -5.421], [-6.388, -8.929, -5.426], [-3.809, -3.808, -5.395], [-1.277, -1.298, -5.347], [-3.812, -1.289, -5.345], [-6.393, -7.65, -4.542], [-1.284, -5.115, -4.527], [-3.831, -7.661, -4.534], [-3.835, -5.113, -4.526], [-1.281, -2.581, -4.495], [-3.82, -10.213, -4.487], [-6.393, -10.203, -4.494], [-3.825, -2.564, -4.483], [-5.112, -10.214, -3.6], [-5.11, -7.662, -3.619], [-5.11, -5.11, -3.614], [-2.55, -10.207, -3.596], [-2.555, -7.665, -3.618], [-2.556, -5.108, -3.61], [-2.551, -2.562, -3.595], [-5.11, -2.568, -3.603], [-5.11, -8.942, -2.71], [-5.11, -6.387, -2.71], [-5.11, -3.832, -2.71], [-2.555, -8.942, -2.71], [-2.555, -6.387, -2.71], [-2.555, -3.832, -2.71], [-2.555, -1.278, -2.71], [-5.11, -1.278, -2.71], [-1.278, -1.278, -1.807], [-3.832, -8.942, -1.807], [-3.832, -6.387, -1.807], [-3.832, -1.278, -1.807], [-6.387, -8.942, -1.807], [-6.387, -6.387, -1.807], [-1.278, -3.832, -1.807], [-3.832, -3.832, -1.807], [-1.278, 0.0, -0.903], [-3.832, -7.665, -0.903], [-3.832, -5.11, -0.903], [-3.832, 0.0, -0.903], [-6.387, -7.665, -0.903], [-6.387, -5.11, -0.903], [-1.278, -2.555, -0.903], [-3.832, -2.555, -0.903], [-5.11, -2.555, 0.0], [0.0, 0.0, 0.0], [-2.555, -7.665, 0.0], [-2.555, -2.555, 0.0], [-2.555, 0.0, 0.0], [-5.11, -7.665, 0.0], [-5.11, -5.11, 0.0], [-2.555, -5.11, 0.0], [-5.11, -1.278, 0.903], [-2.555, -8.942, 0.903], [-2.555, -6.387, 0.903], [-2.555, -1.278, 0.903], [-5.11, -8.942, 0.903], [-5.11, -6.387, 0.903], [-5.11, -3.832, 0.903], [-2.555, -3.832, 0.903], [-3.832, -3.832, 1.807], [-3.832, -1.278, 1.807], [-6.387, -8.942, 1.807], [-1.278, -3.832, 1.807], [-1.278, -1.278, 1.807], [-3.832, -8.942, 1.807], [-3.832, -6.387, 1.807], [-6.387, -6.387, 1.807], [-3.832, -2.555, 2.71], [-3.832, 0.0, 2.71], [-6.387, -7.665, 2.71], [-1.278, -2.555, 2.71], [-1.278, 0.0, 2.71], [-3.832, -7.665, 2.71], [-3.832, -5.11, 2.71], [-6.387, -5.11, 2.71], [-2.562, -5.112, 3.603], [-2.562, -2.548, 3.598], [-2.552, 0.003, 3.608], [-5.097, -5.119, 3.603], [-5.101, -2.55, 3.6], [-0.009, 0.003, 3.612], [-2.561, -7.667, 3.611], [-5.103, -7.661, 3.606], [-5.092, -3.83, 4.478], [-2.558, -3.832, 4.494], [-2.566, -1.276, 4.505], [-2.553, -6.384, 4.509], [-2.572, -8.946, 4.521], [-5.121, -1.278, 4.523], [-5.092, -6.39, 4.516], [-5.112, -8.935, 4.511], [-1.249, -3.836, 5.34], [-3.837, -3.853, 5.383], [-1.31, -1.28, 5.408], [-6.399, -8.952, 5.397], [-6.385, -6.376, 5.393], [-3.828, -1.286, 5.41], [-3.848, -8.931, 5.434], [-3.806, -6.372, 5.433], [-6.323, -5.068, 6.248], [-1.3, -2.576, 6.289], [-6.393, -7.682, 6.295], [-3.838, -2.569, 6.296], [-3.876, -10.22, 6.338], [-3.841, -0.002, 6.329], [-3.798, -5.103, 6.338], [-3.829, -7.634, 6.378], [-2.55, -3.02, 7.004], [-5.141, -7.522, 7.144], [-5.145, -10.209, 7.174], [-2.46, -4.862, 7.183], [-5.063, -5.019, 7.214], [-5.176, -2.572, 7.245], [-0.039, -0.037, 7.249], [-2.538, -7.734, 7.31], [-5.127, -1.308, 8.086], [-5.072, -3.789, 8.112], [-5.352, -6.364, 8.129], [-2.594, -9.024, 8.153], [-1.868, -6.289, 8.3], [-2.591, -0.263, 8.573], [-3.506, -2.161, 9.13], [-5.981, -8.486, 9.297], [-6.101, -4.698, 9.725], [-3.536, -6.813, 9.768], [-0.844, -0.14, 9.796], [-3.692, -3.839, 11.349], [-4.794, -8.783, 11.678], [-3.553, -1.088, 12.114], [-2.298, -5.552, 12.323], [-4.897, -6.2, 12.414], [-0.96, -0.41, 12.655], [-1.027, -3.125, 12.632], [-2.245, -8.256, 12.742], [-4.972, -8.871, 14.51], [-3.705, -3.766, 14.382], [-2.258, -1.45, 14.63], [-3.535, -6.573, 14.774], [-4.83, -0.565, 15.13], [-6.154, -5.651, 15.099], [-2.267, -8.322, 16.569], [-1.015, -3.197, 16.512], [-3.601, -2.326, 16.943], [-4.838, -7.452, 16.975], [-2.135, -0.04, 17.258], [-3.443, -5.119, 17.268], [-4.944, -0.58, 18.854], [-6.229, -5.727, 18.686], [-4.79, -3.416, 19.092], [-6.004, -8.527, 19.056], [-2.269, -2.512, 19.439], [-3.48, -7.682, 19.544]]}, "structure_relaxed_in_r2scan": {"lattice_angstrom": [[-5.11, 0.0, 0.0], [-2.555, -10.22, 0.0], [-1.138, 0.23, 33.307]], "species": ["Zr", "Zr", "Ga", "Zr", "Zr", "Ga", "Ga", "Zr", "Zr", "Zr", "Zr", "Ga", "N", "N", "Zr", "N", "N", "B", "B", "B", "B", "B", "B", "B", "N", "N", "N", "N", "N", "N", "N", "N", "B", "B", "B", "B", "B", "B", "B", "B", "N", "N", "N", "N", "N", "N", "N", "N", "B", "B", "B", "B", "B", "B", "B", "B", "N", "N", "N", "N", "N", "N", "N", "N", "B", "B", "B", "B", "B", "B", "B", "B", "N", "N", "N", "N", "N", "N", "N", "N", "B", "B", "B", "B", "B", "B", "B", "B", "N", "N", "N", "N", "N", "N", "N", "N", "B", "B", "B", "B", "B", "B", "B", "B", "N", "N", "N", "N", "N", "N", "N", "N", "B", "B", "B", "B", "B", "B", "B", "B", "N", "N", "N", "N", "N", "N", "N", "N", "B", "B", "B", "B", "B", "B", "B", "B", "N", "N", "N", "N", "N", "N", "N", "N", "B", "B", "B", "B", "B", "B", "B", "B", "N", "N", "N", "N", "B", "N", "Zr", "Zr", "Zr", "Zr", "Zr", "Ga", "Ga", "Zr", "Ga", "Zr", "Ga", "Zr", "Zr", "Zr", "Zr", "Ga", "Ga", "Zr", "Zr", "Zr", "Zr", "Ga", "Ga", "Zr", "Zr", "Zr", "Zr", "Ga", "Ga", "Zr", "Zr"], "cartesian_positions_angstrom": [[-1.254, -0.252, -12.356], [-2.273, -5.435, -12.285], [-4.833, -4.668, -12.231], [-4.816, -7.392, -11.935], [-3.56, -2.322, -11.778], [-6.439, -9.766, -11.603], [-1.178, -3.182, -10.823], [-2.575, -7.677, -10.07], [-3.956, -4.768, -9.496], [-5.023, -1.245, -9.384], [-5.095, -9.158, -9.231], [-1.355, -5.444, -8.915], [-6.396, -7.619, -8.21], [-3.83, -7.635, -8.229], [-2.414, -2.439, -8.046], [-1.287, -0.255, -8.056], [-3.772, -0.231, -8.029], [-5.099, -7.584, -7.311], [-2.568, -7.681, -7.328], [-4.863, -5.094, -7.207], [-5.087, -2.545, -7.167], [-2.872, -5.072, -7.188], [-5.097, -0.074, -7.17], [-2.541, -0.076, -7.088], [-2.574, -6.393, -6.38], [-5.101, -6.366, -6.353], [-2.549, -8.96, -6.362], [-5.114, -3.824, -6.357], [-5.101, -8.917, -6.347], [-2.581, -3.871, -6.324], [-5.093, -1.315, -6.248], [-2.542, -1.248, -6.191], [-6.398, -6.367, -5.466], [-1.307, -3.843, -5.443], [-3.832, -6.394, -5.426], [-3.823, -8.939, -5.439], [-6.385, -8.932, -5.439], [-3.818, -3.81, -5.412], [-1.28, -1.297, -5.36], [-3.81, -1.295, -5.361], [-6.39, -7.652, -4.542], [-1.281, -5.112, -4.534], [-3.828, -7.665, -4.53], [-3.837, -5.11, -4.519], [-1.279, -2.577, -4.499], [-3.82, -10.209, -4.5], [-6.388, -10.208, -4.503], [-3.831, -2.568, -4.485], [-5.107, -10.211, -3.61], [-5.11, -7.663, -3.624], [-5.114, -5.113, -3.62], [-2.55, -10.208, -3.607], [-2.552, -7.663, -3.622], [-2.555, -5.112, -3.618], [-2.552, -2.564, -3.599], [-5.112, -2.565, -3.602], [-5.11, -8.942, -2.71], [-5.11, -6.387, -2.71], [-5.11, -3.832, -2.71], [-2.555, -8.942, -2.71], [-2.555, -6.387, -2.71], [-2.555, -3.832, -2.71], [-2.555, -1.278, -2.71], [-5.11, -1.278, -2.71], [-1.278, -1.278, -1.807], [-3.832, -8.942, -1.807], [-3.832, -6.387, -1.807], [-3.832, -1.278, -1.807], [-6.387, -8.942, -1.807], [-6.387, -6.387, -1.807], [-1.278, -3.832, -1.807], [-3.832, -3.832, -1.807], [-1.278, 0.0, -0.903], [-3.832, -7.665, -0.903], [-3.832, -5.11, -0.903], [-3.832, 0.0, -0.903], [-6.387, -7.665, -0.903], [-6.387, -5.11, -0.903], [-1.278, -2.555, -0.903], [-3.832, -2.555, -0.903], [-5.11, -2.555, 0.0], [0.0, 0.0, 0.0], [-2.555, -7.665, 0.0], [-2.555, -2.555, 0.0], [-2.555, 0.0, 0.0], [-5.11, -7.665, 0.0], [-5.11, -5.11, 0.0], [-2.555, -5.11, 0.0], [-5.11, -1.278, 0.903], [-2.555, -8.942, 0.903], [-2.555, -6.387, 0.903], [-2.555, -1.278, 0.903], [-5.11, -8.942, 0.903], [-5.11, -6.387, 0.903], [-5.11, -3.832, 0.903], [-2.555, -3.832, 0.903], [-3.832, -3.832, 1.807], [-3.832, -1.278, 1.807], [-6.387, -8.942, 1.807], [-1.278, -3.832, 1.807], [-1.278, -1.278, 1.807], [-3.832, -8.942, 1.807], [-3.832, -6.387, 1.807], [-6.387, -6.387, 1.807], [-3.832, -2.555, 2.71], [-3.832, 0.0, 2.71], [-6.387, -7.665, 2.71], [-1.278, -2.555, 2.71], [-1.278, 0.0, 2.71], [-3.832, -7.665, 2.71], [-3.832, -5.11, 2.71], [-6.387, -5.11, 2.71], [-2.556, -5.115, 3.605], [-2.557, -2.557, 3.611], [-2.557, 0.002, 3.616], [-5.104, -5.116, 3.603], [-5.107, -2.547, 3.612], [-0.006, 0.003, 3.618], [-2.558, -7.661, 3.609], [-5.107, -7.664, 3.614], [-5.094, -3.832, 4.491], [-2.55, -3.841, 4.501], [-2.563, -1.276, 4.521], [-2.549, -6.383, 4.514], [-2.569, -8.94, 4.515], [-5.118, -1.272, 4.537], [-5.097, -6.387, 4.517], [-5.112, -8.94, 4.518], [-1.245, -3.84, 5.368], [-3.836, -3.85, 5.401], [-1.311, -1.272, 5.442], [-6.411, -8.949, 5.402], [-6.384, -6.379, 5.405], [-3.826, -1.278, 5.443], [-3.834, -8.942, 5.43], [-3.808, -6.382, 5.438], [-6.326, -5.081, 6.27], [-1.295, -2.574, 6.311], [-6.412, -7.674, 6.275], [-3.835, -2.576, 6.318], [-3.867, -10.2, 6.359], [-3.848, 0.014, 6.349], [-3.791, -5.119, 6.348], [-3.824, -7.646, 6.346], [-2.539, -3.003, 7.046], [-5.144, -7.688, 7.127], [-5.147, -10.008, 7.236], [-2.462, -4.886, 7.207], [-5.057, -5.058, 7.229], [-5.177, -2.593, 7.276], [-0.03, -0.027, 7.27], [-2.548, -7.738, 7.285], [-5.14, -1.322, 8.121], [-5.077, -3.826, 8.137], [-5.334, -6.429, 8.134], [-2.599, -8.98, 8.179], [-1.82, -6.288, 8.29], [-2.61, -0.232, 8.643], [-3.389, -2.125, 9.051], [-5.906, -8.425, 9.264], [-6.047, -4.726, 9.74], [-3.448, -6.787, 9.757], [-0.775, -0.159, 9.755], [-3.609, -3.883, 11.274], [-4.647, -8.758, 11.629], [-3.346, -1.132, 12.055], [-2.23, -5.478, 12.485], [-4.828, -6.161, 12.377], [-0.753, -0.363, 12.619], [-0.888, -3.079, 12.603], [-2.083, -8.213, 12.699], [-4.801, -8.832, 14.452], [-3.62, -3.681, 14.33], [-2.085, -1.419, 14.598], [-3.393, -6.496, 14.683], [-4.644, -0.551, 15.105], [-5.987, -5.657, 15.155], [-2.179, -8.304, 16.483], [-0.943, -3.184, 16.511], [-3.517, -2.336, 16.928], [-4.727, -7.483, 16.964], [-2.017, -0.058, 17.222], [-3.358, -5.112, 17.195], [-4.877, -0.62, 18.838], [-6.179, -5.774, 18.629], [-4.738, -3.463, 19.054], [-5.946, -8.548, 18.949], [-2.22, -2.567, 19.428], [-3.414, -7.746, 19.572]]}}], "notes_on_the_results": {"notes": ["in cells 2 and 3 one or more of the contact's atoms have at least four N neighbours, as in their nitride, which the mixed layer's thickness can miss; the barrier is that of this reacted interface", "the relaxation of cell 1 stopped before it had settled, so those values aren't a fully relaxed interface's", "in 1 of its 3 cells the two crystals have mixed, so the interface isn't abrupt: the barrier there is that of the mixed layer found, and not of the contact's own crystal and face, and the interface energy includes the heat of that reaction, as far as this thin cell and short search let it go", "the search could add or remove atoms at the chemical potentials given, as if from a reservoir, and the interface energy includes what that gained; had the two crystals been their only source, with pure elements left over, the same cells would give 3.22 J/m², or less if those elements reacted in turn"]}, "run_times": ["structure search with the learned potential PET-MAD, 3 runs (174 to 189 atoms): 1,138 to 1,486 s each on 16 vCPUs (AMD EPYC).", "r²SCAN relaxation in our DFT code, 3 runs (174 to 189 atoms): 348 to 1,300 s each on 16 vCPUs (AMD EPYC, Intel Xeon).", "r²SCAN single point in our DFT code (174 atoms): 466 s on 16 vCPUs (AMD EPYC).", "r²SCAN single point in our DFT code, 2 runs (181 to 189 atoms): 174 to 280 s each on 16 vCPUs (AMD EPYC, Intel Xeon)."]}